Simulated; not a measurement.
{"formula": "Dy2O3", "space_group": "P-3m1", "property": "Seebeck coefficient against doping and temperature", "of": {"carriers": "electrons"}, "method": {"name": "Boltzmann equation at a constant relaxation time, on r²SCAN's bands with spin–orbit coupling", "program": "VASP 6.6.1 and BoltzTraP2 26.3.1"}, "notes": ["The bands are VASP's, with its own PAW files, since our DFT code can't give spin–orbit coupling with the PAW files that we made to hold 4f in the core. So their gap without the coupling can differ from the ground state's.", "BoltzTraP2 interpolated the bands from 148 k-points that symmetry leaves distinct, and misses further points near the edges by about 1 meV.", "Each mass is that of one parabolic band with as many electrons and the same conductivity or Seebeck coefficient.", "The values without an axis are for grains of all orientations side by side.", "While one sign of carrier conducts, the coefficient depends on how the relaxation time changes with energy, and not on its length. The second set of values has scattering in proportion to the density of states, which in doped crystals missed measurements by more, nearly always falling short, and sometimes had the wrong sign.", "Doping only moves the Fermi level in the static crystal's bands, which is crude at 10²¹ per cm³. Phonon drag and polarons are left out, and whether the crystal can be so doped or so heated isn't calculated.", "The remaining notes are on the crystal's structure and ground state.", "Dy is calculated as trivalent, with its 4f electrons held in the core, so their moment and levels are left out. Its PAW file is pslibrary's, regenerated with an added f projector that was set by agreement with VASP.", "The gap in r²SCAN is usually too narrow, but the 4f levels that are left out, above all Pr's and Tb's, can really lie inside a wide gap, and make the real one narrower still."], "caution": "Some of these results are doubtful; see the notes after them.", "values": {"net_doping_per_cm3": [1e+18, 1e+19, 1e+20, 1e+21], "seebeck_coefficient_microvolt_per_K": {"300 K": [-521, -325, -145, -46], "600 K": [-619, -421, -231, -103], "900 K": [-694, -496, -304, -153]}, "seebeck_coefficient_with_scattering_by_density_of_states_microvolt_per_K": {"300 K": [-468, -273, -103, 7], "600 K": [-556, -358, -169, -14], "900 K": [-610, -412, -218, -50]}, "seebeck_coefficient_by_axis_microvolt_per_K": {"a": {"300 K": [-519, -323, -143, -34], "600 K": [-609, -411, -220, -72], "900 K": [-666, -468, -274, -108]}, "c": {"300 K": [-526, -330, -151, -69], "600 K": [-642, -445, -258, -150], "900 K": [-745, -547, -356, -208]}}, "conductivity_over_relaxation_time_1e18_per_ohm_m_s": {"300 K": [0.035, 0.35, 3.4, 26], "600 K": [0.031, 0.31, 3.1, 24], "900 K": [0.027, 0.27, 2.6, 22]}, "conductivity_over_relaxation_time_by_axis_1e18_per_ohm_m_s": {"a": {"300 K": [0.038, 0.38, 3.7, 25], "600 K": [0.033, 0.33, 3.2, 22], "900 K": [0.027, 0.26, 2.5, 18]}, "c": {"300 K": [0.028, 0.28, 2.8, 27], "600 K": [0.028, 0.28, 2.7, 28], "900 K": [0.028, 0.28, 2.8, 30]}}, "fermi_level_above_the_conduction_band_bottom_eV": {"300 K": [-0.09, -0.03, 0.05, 0.25], "600 K": [-0.24, -0.12, 0.01, 0.22], "900 K": [-0.42, -0.24, -0.06, 0.18]}, "conductivity_mass_in_electron_masses": {"300 K": [0.81, 0.81, 0.84, 1.1], "600 K": [0.9, 0.9, 0.92, 1.2], "900 K": [1.0, 1.0, 1.1, 1.3]}, "seebeck_mass_in_electron_masses": {"300 K": [1.2, 1.2, 1.3, 1.5], "600 K": [1.3, 1.3, 1.4, 1.9], "900 K": [1.6, 1.6, 1.6, 2.1]}, "highest_power_factor_over_relaxation_time_1e10_W_per_m_K2_s": {"300 K": 7.1, "600 K": 25, "900 K": 51}, "doping_at_that_power_factor_per_cm3": {"300 K": 1e+20, "600 K": 1e+21, "900 K": 1e+21}, "seebeck_coefficient_at_that_power_factor_microvolt_per_K": {"300 K": -137, "600 K": -103, "900 K": -153}, "gap_of_these_bands_eV": 4.71}, "structure": {"cell": {"a": 3.656, "c": 5.808}, "sites": [["Dy", "2d", "1/3", "2/3", 0.2491], ["O", "1a", 0, 0, 0], ["O", "2d", "1/3", "2/3", 0.6459]], "relaxed_in": "r²SCAN", "starting_structure": "a calculated one from the Open Quantum Materials Database"}, "ground_state": {"method": "r²SCAN", "program": "our DFT code", "energy_above_hull_meV_per_atom": 44, "magnetic_order_without_4f_moments": "none"}, "notes_on_the_results": {"notes": ["The bands have a gap of 4.71 eV, against a gap of 4.73 eV without spin–orbit coupling. The 4f electrons of Dy are held in the core. That leaves out their moments, which would scatter the carriers, and their levels, which may lie in the gap and trap them.", "Within 0.3 eV of their bottom, the conduction bands have minima at K (2 valleys) and at M (3 valleys, 0.29 eV higher). Valleys with a barrier of under 15 meV between them count as one.", "The highest power factor is sought among the dopings of 10¹⁷ to 10²¹ per cm³ that give the coefficient the carriers' own sign, and leave the Fermi level within 0.5 eV of the gap. At 600 and 900 K it is still rising at one of those limits.", "The remaining notes are on the crystal's structure and ground state.", "The crystal lies 44 meV per atom above another structure of this formula, one from the Materials Project in space group Ia-3."], "on_the_method": {"known_error": "In our only tests with gaps over 1 eV in r²SCAN, on three oxides and TiCoSb, whose gaps reach 2.2 eV, it fell short of all 14 measured coefficients, typically by a third."}}, "run_times": {"this_property": ["VASP, r²SCAN single point, 2 runs (5 atoms): 16 s (100 k-points, light settings) and 35 s (320 k-points) on 4 vCPUs (Intel Xeon).", "VASP, r²SCAN single point with band energies (5 atoms, 196 k-points, bands at 142 k-points): 75 s on 4 vCPUs (Intel Xeon).", "VASP, r²SCAN+SOC single point with band energies, 2 runs (5 atoms, 196 k-points): 3.1 min (bands at 108 k-points) and 3.8 min (bands at 80 k-points) on 16 vCPUs.", "BoltzTraP2, band interpolation and Boltzmann transport (5 atoms, 7 bands, 148 irreducible k-points): 8 s on 4 vCPUs (Intel Xeon).", "BoltzTraP2, band interpolation and search for valleys (5 atoms, 7 bands, 148 irreducible k-points): 3 s on 4 vCPUs (Intel Xeon).", "Together these used 2.0 vCPU-hours."]}}